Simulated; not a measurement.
{"formula": "Cu2O(SeO4)", "space_group": "C2/c", "property": "band gap and magnetic moments under pressure", "method": {"name": "r²SCAN, from cells of slightly less and more volume with the shape and atoms relaxed, at 0 K", "program": "dft", "known_error": "In our tests of r²SCAN on nine mostly stiff crystals without moments, the gap's dE/d ln V was on average 1.0 eV from the measured one and its dE/dP 7 meV per GPa, though a soft crystal's error per GPa can be many times that, and those tests say nothing of a magnet's slopes."}, "notes": ["The remaining notes are on the crystal's structure and ground state.", "r²SCAN can choose the wrong magnetic order, or give one to a crystal that really has none."], "caution": "Some of these results are doubtful; see the notes after them.", "structure": {"cell": {"a": 8.9, "b": 7.398, "c": 7.269, "beta": 127.71}, "sites": [["Cu", "4a", 0, 0, 0], ["Cu", "4c", 0.25, 0.25, 0], ["Se", "4e", 0, 0.3659, 0.25], ["O", "4e", 0, 0.8682, 0.25], ["O", "8f", 0.0737, 0.2372, 0.1338], ["O", "8f", 0.1853, 0.489, 0.4434]], "relaxed_in": "r²SCAN", "starting_structure": "a calculated one from the Alexandria database"}, "values": {"gap_slope_with_pressure_meV_per_GPa": -59.5, "gap_slope_with_log_volume_eV": 4.08, "least_direct_gap_slope_with_log_volume_eV": 0.07, "log_moment_slope_with_log_volume": 0.27, "hydrostatic_bulk_modulus_GPa": 68.6}, "ground_state": {"method": "r²SCAN", "program": "dft", "energy_above_hull_meV_per_atom": 72, "band_gap_eV": 0.92, "magnetic_order": "antiferromagnetic"}, "notes_on_the_results": {"notes": ["With 2% less and more volume (steps of 0.02 in ln V), and the shape and atoms relaxed, in the same magnetic order, the pressure changes by +1.43 and −1.32 GPa, which is a bulk modulus of 68.6 GPa. Each 1% of volume changes a by 1.01%, b by −0.07% and c by 0.53%, and the angles too.", "The r²SCAN gap changes by −87 meV when squeezed and by +76 meV when stretched, so dE/d ln V is 4.08 eV and dE/dP is −59.5 meV per GPa.", "The least direct gap changes by +1 meV when squeezed and by +4 meV when stretched, so its dE/d ln V is 0.07 eV and its dE/dP is −1.0 meV per GPa. The two sides differ, so that slope is rough.", "The integral of the spin density's size, which is 0.22 μB per atom, changes by −0.59% when squeezed and by +0.49% when stretched, so d ln m/d ln V is 0.27.", "Its elastic constants didn't settle whether the structure is mechanically stable, and these results are for it with its symmetry kept.", "A slope of under 1 eV in the volume is within the method's error, so even its sign is unsure.", "The remaining notes are on the crystal's structure and ground state.", "Another structure of this formula, one built by analogy with a form of Cu₂SO₅, in space group C2/m, lies 55 meV per atom below the crystal.", "Without a U, the gap in r²SCAN of a compound with moments on an open d shell can be several times too narrow."]}, "run_times": {"this_property": ["r²SCAN relaxation in a fixed cell, 9 runs (16 atoms, 200 k-points, spin-polarised): from 22 s (1 step) to 90 s (5 steps) on 16 vCPUs, summing to 7.3 min.", "r²SCAN single point with band energies, 3 runs (16 atoms, 200 k-points, bands at 96 k-points, spin-polarised): 19 to 24 s each on 16 vCPUs (AMD EPYC), summing to 65 s.", "Together these used 2.2 vCPU-hours."]}}